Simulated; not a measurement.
{"material": "Ta₂C on Ge(111)", "family": "metallic compounds on silicon and germanium", "design": {"semiconductor": "Ge", "face": "(111)", "contact": "Ta2C"}, "name": "Ta₂C on Ge(111)", "semiconductor": "Ge", "semiconductor_face": "(111)", "contact": "Ta2C", "contact_structure": "relaxed from COD 8101059", "contact_space_group": "P-3m1", "spin": "none, so any magnetic order is left out", "terminating_element": null, "segregated_element": null, "method": "Periodic cells of alternating semiconductor and contact, each with two interfaces and its own orientation of the contact, which takes the strain. The learned potential PET-MAD chose each cell's endings and arrangement. Our DFT code then relaxed all but the semiconductor's middle in r²SCAN (PAW, 480 eV). A barrier joins r²SCAN's Fermi level to the bulk's HSE06 band edges through the electrostatic potential in that middle, with spin–orbit coupling in the valence edge. It and the interface energy are means of the cell's two interfaces. The interface energy is against the bulk semiconductor and the strained contact, whose strain energy is the learned potential's, at the chemical potentials given, which are in the middle of any range that is left free, and against the pure element for any added atoms. That with no reservoir has each cell at the potentials that favour it least, of those that the two crystals allow. A relaxation has settled once its forces are under 0.12 eV/Å and the next step promises under 0.03 eV, or once they are under 0.35 eV/Å and two steps have gained under 0.03 eV.", "check_against_measurements": {"summary": "This method failed its comparison with measurements on such contacts. Against published barriers of 12 compound contacts on Si and Ge, half of them sputtered nitrides and most with one reading, it was 0.30 eV off (root mean square). The difference between two contacts was 0.36 eV off, which is worse than the 0.26 eV of predicting none, and had the right sign in only 7 of 18 pairs that differ by 0.2 eV or more. Three of the nitrides, including the worst miss, had an amorphous layer at the interface, which the calculation lacks, but it fails without them too. SiGe and interface energies are unchecked. So these values are this method's, and aren't known to be a real contact's.", "properties": {}}, "known_limit": "In the comparison with measurements, six of the seven contacts on Ge whose electron barriers were calculated under 0.35 eV measure 0.49 to 0.60 eV. So a low calculated electron barrier on Ge, or a high one for holes, is probably not a real contact's.", "notes": ["every interface is clean and at 0 K; the search lets the outer 3 to 4 Å of each crystal mix, which for a reactive metal can take up most or all of the contact, as that may be only 11 Å thick", "the search is short and can miss the lowest arrangement, and the barriers have no image lowering or band bending", "the k-mesh is shifted to leave out the zone's centre, so states at a band's very edge aren't sampled; a negative barrier means that the Fermi level lies in the band, and its size is rough", "VASP supplied the band edges' small steps from the k-mesh to the true extrema, and the spin–orbit shift"], "caution": "Some of these results are doubtful; see the notes after them.", "electron_barrier_eV": 0.47, "hole_barrier_eV": 0.18, "hse06_band_gap_eV": 0.65, "interface_energy_J_per_m2": 1.15, "interface_energy_with_no_reservoir_J_per_m2": 1.18, "values_are": "means over the cells", "cells_without_a_result": 0, "barrier_standard_error_eV": 0.08, "barrier_standard_error_is": "from the 0.14 eV by which such a contact's cells usually scatter", "chemical_potentials_against_the_elements_eV": {"Ge": 0.0, "Ta": -0.55, "C": -1.1}, "cells": [{"contact_face": "(0001)", "contact_strains_percent": [-1.5, -1.5], "area_angstrom2": 97.6, "formula": "C36Ge108Ta72", "electron_barrier_eV": 0.46, "hole_barrier_eV": 0.19, "interface_energy_J_per_m2": 1.12, "k_mesh": [4, 4, 1], "largest_force_eV_per_angstrom": 0.099, "relaxation_settled": true, "thickest_mixed_layer_angstrom": 0.0, "contact_atoms": 108, "contact_atoms_over_3.6_angstrom_from_the_semiconductors": 84, "structure_from_the_learned_potential": {"lattice_angstrom": [[-2.007, 10.427, 0.0], [-8.027, -6.951, 0.0], [0.517, -3.414, 38.948]], "species": ["Ta", "Ta", "Ta", "Ta", "Ta", "Ta", "Ta", "Ta", "Ta", "Ta", "Ta", "Ta", "C", "C", "C", "C", "C", "C", "C", "C", "C", "C", "C", "C", "Ta", "Ta", "Ta", "Ta", "Ta", "Ta", "Ta", "Ta", "Ta", "Ta", "Ta", "Ta", "Ge", "Ge", "Ge", "Ge", "Ge", "Ge", "Ge", "Ge", "Ge", "Ge", "Ge", "Ge", "Ge", "Ge", "Ge", "Ge", "Ge", "Ge", "Ge", "Ge", "Ge", "Ge", "Ge", "Ge", "Ge", "Ge", "Ge", "Ge", "Ge", "Ge", "Ge", "Ge", "Ge", "Ge", "Ge", "Ge", "Ge", "Ge", "Ge", "Ge", "Ge", "Ge", "Ge", "Ge", "Ge", "Ge", "Ge", "Ge", "Ge", "Ge", "Ge", "Ge", "Ge", "Ge", "Ge", "Ge", "Ge", "Ge", "Ge", "Ge", "Ge", "Ge", "Ge", "Ge", "Ge", "Ge", "Ge", "Ge", "Ge", "Ge", "Ge", "Ge", "Ge", "Ge", "Ge", "Ge", "Ge", "Ge", "Ge", "Ge", "Ge", "Ge", "Ge", "Ge", "Ge", "Ge", "Ge", "Ge", "Ge", "Ge", "Ge", "Ge", "Ge", "Ge", "Ge", "Ge", "Ge", "Ge", "Ge", "Ge", "Ge", "Ge", "Ge", "Ge", "Ge", "Ge", "Ge", "Ge", "Ta", "Ta", "Ta", "Ta", "Ta", "Ta", "Ta", "Ta", "Ta", "Ta", "Ta", "Ta", "C", "C", "C", "C", "C", "C", "C", "C", "C", "C", "C", "C", "Ta", "Ta", "Ta", "Ta", "Ta", "Ta", "Ta", "Ta", "Ta", "Ta", "Ta", "Ta", "Ta", "Ta", "Ta", "Ta", "Ta", "Ta", "Ta", "Ta", "Ta", "Ta", "Ta", "Ta", "C", "C", "C", "C", "C", "C", "C", "C", "C", "C", "C", "C", "Ta", "Ta", "Ta", "Ta", "Ta", "Ta", "Ta", "Ta", "Ta", "Ta", "Ta", "Ta"], "cartesian_positions_angstrom": [[-5.985, 5.874, -15.792], [-2.966, -1.661, -15.782], [-3.982, 3.552, -15.783], [-6.986, -5.127, -15.782], [-1.969, 1.24, -15.793], [-5.997, -2.218, -15.751], [-2.955, 6.456, -15.751], [-6.998, 2.956, -15.75], [-0.972, 4.157, -15.75], [-5.002, 0.644, -15.749], [-1.947, 9.337, -15.749], [-7.991, 0.081, -15.692], [-4.31, -2.81, -14.517], [-4.306, 5.296, -14.515], [-7.326, 4.715, -14.511], [-3.309, 0.07, -14.516], [-7.327, -3.377, -14.491], [-5.327, 2.381, -14.494], [-0.28, 0.666, -14.516], [-2.312, 2.984, -14.511], [-3.287, 8.183, -14.488], [-1.302, 5.884, -14.428], [-6.325, -0.502, -14.421], [-8.316, 1.81, -14.42], [-5.64, 4.138, -13.277], [-5.648, -3.971, -13.262], [-4.66, 7.033, -13.256], [-1.628, -0.479, -13.284], [-4.617, -1.1, -13.202], [-2.669, 4.708, -13.204], [-3.634, 1.807, -13.272], [-0.643, 2.39, -13.266], [-8.651, 3.582, -13.2], [-7.672, -1.675, -13.136], [-6.631, 1.244, -13.119], [-1.645, 7.624, -13.117], [-1.978, 1.227, -11.175], [-6.002, 5.844, -11.113], [-2.084, 9.544, -11.08], [-5.949, -2.342, -11.093], [-1.146, 3.905, -11.074], [-4.769, 0.613, -11.077], [-3.192, 6.469, -11.082], [-4.014, 3.506, -11.089], [-6.851, 3.206, -11.07], [-2.836, -1.637, -11.08], [-7.953, 0.059, -11.069], [-6.949, -5.054, -11.069], [-5.997, -3.366, -8.741], [-4.107, 0.079, -8.675], [-3.927, 6.868, -8.691], [-1.874, 3.54, -8.658], [-10.035, 3.349, -8.656], [-1.998, 1.164, -7.893], [-6.137, 3.442, -8.646], [-8.019, 0.008, -8.598], [-3.958, -2.289, -7.836], [-4.011, 4.564, -7.826], [-8.087, 4.679, -7.812], [-7.952, -2.276, -7.742], [-2.002, 8.044, -7.738], [-6.071, 1.18, -7.735], [-8.027, -2.317, -5.325], [-2.007, 8.11, -5.325], [-6.02, 1.158, -5.325], [-8.027, 4.634, -5.325], [-2.007, 1.158, -5.325], [-4.013, 4.634, -5.325], [-4.013, -2.317, -5.325], [-6.02, -1.158, -4.506], [-8.027, 2.317, -4.506], [-4.013, 2.317, -4.506], [-6.02, 5.793, -4.506], [-8.027, -4.634, -4.506], [-2.007, 5.793, -4.506], [-2.007, -1.158, -4.506], [-6.02, -1.158, -2.048], [-8.027, 2.317, -2.048], [-4.013, 2.317, -2.048], [-6.02, 5.793, -2.048], [-8.027, -4.634, -2.048], [-2.007, 5.793, -2.048], [-2.007, -1.158, -2.048], [-4.013, 0.0, -1.229], [-6.02, 3.476, -1.229], [-2.007, 3.476, -1.229], [-4.013, 6.951, -1.229], [-6.02, -3.476, -1.229], [-8.027, 0.0, -1.229], [-2.007, 10.427, -1.229], [-4.013, 0.0, 1.229], [-6.02, 3.476, 1.229], [-2.007, 3.476, 1.229], [-4.013, 6.951, 1.229], [-6.02, -3.476, 1.229], [-8.027, 0.0, 1.229], [0.0, 0.0, 1.229], [-2.007, 1.158, 2.048], [-4.013, 4.634, 2.048], [-8.027, -2.317, 2.048], [-2.007, 8.11, 2.048], [-4.013, -2.317, 2.048], [-6.02, 1.158, 2.048], [-8.027, 4.634, 2.048], [-2.007, 1.158, 4.506], [-4.013, 4.634, 4.506], [-8.027, -2.317, 4.506], [-2.007, 8.11, 4.506], [-4.013, -2.317, 4.506], [-6.02, 1.158, 4.506], [-8.027, 4.634, 4.506], [-8.027, -4.634, 5.325], [-2.007, 5.793, 5.325], [-6.02, -1.158, 5.325], [-8.027, 2.317, 5.325], [-2.007, -1.158, 5.325], [-4.013, 2.317, 5.325], [-6.02, 5.793, 5.325], [-8.072, 2.29, 7.734], [-1.967, 5.768, 7.741], [-6.018, -1.077, 7.75], [-2.078, -1.192, 7.792], [-7.983, -4.667, 7.825], [-4.018, 2.33, 7.854], [-8.043, 0.013, 8.593], [-2.046, 10.312, 8.625], [-6.034, 5.802, 7.886], [-1.917, 3.505, 8.676], [-3.928, 6.895, 8.648], [-6.032, -3.338, 8.653], [-6.13, 3.44, 8.682], [-4.084, 0.009, 8.809], [-3.191, -1.454, 11.05], [-8.025, 0.199, 11.059], [-2.269, 9.662, 11.056], [-4.098, 3.749, 11.081], [-7.151, -5.103, 11.092], [-1.269, 4.022, 11.063], [-5.159, 0.736, 11.078], [-6.971, 3.122, 11.065], [-6.032, -2.464, 11.057], [-3.333, 6.475, 11.072], [-2.094, 1.249, 11.115], [-6.137, 5.904, 11.156], [-1.47, 5.937, 13.108], [-8.48, 1.905, 13.121], [-6.47, -0.458, 13.16], [-3.482, 8.275, 13.182], [-4.465, -2.758, 13.242], [-7.49, -3.354, 13.202], [-7.47, 4.777, 13.252], [-5.439, 2.481, 13.218], [-4.488, 5.378, 13.276], [-2.477, 3.026, 13.244], [-3.483, 0.156, 13.249], [-0.454, 0.738, 13.276], [-1.787, 7.678, 14.411], [-6.816, 1.298, 14.427], [-7.831, -1.588, 14.431], [-2.782, 4.796, 14.474], [-5.816, -3.912, 14.492], [-8.81, 3.605, 14.487], [-4.801, 7.119, 14.5], [-4.821, -1.012, 14.486], [-5.804, 4.201, 14.51], [-1.802, -0.438, 14.495], [-0.792, 2.469, 14.507], [-3.805, 1.888, 14.518], [-8.156, 0.147, 15.69], [-3.114, 6.533, 15.733], [-6.164, -2.168, 15.742], [-7.147, 3.021, 15.744], [-2.123, 9.396, 15.737], [-1.124, 4.217, 15.742], [-5.164, 0.722, 15.749], [-6.146, 5.944, 15.777], [-3.138, -1.588, 15.766], [-7.145, -5.07, 15.771], [-4.131, 3.63, 15.773], [-2.133, 1.303, 15.781], [-7.478, 4.776, 18.201], [-6.481, -0.438, 18.189], [-7.479, -3.333, 18.2], [-0.455, 0.721, 18.201], [-3.465, 8.254, 18.196], [-8.482, 1.879, 18.188], [-1.454, 5.938, 18.189], [-2.457, 3.041, 18.203], [-3.471, 0.143, 18.203], [-4.474, -2.753, 18.202], [-4.462, 5.36, 18.199], [-5.471, 2.46, 18.198], [-5.808, -3.911, 19.474], [-6.812, 1.301, 19.464], [-7.812, -1.594, 19.471], [-0.785, 2.462, 19.476], [-1.794, -0.436, 19.471], [-8.815, 3.62, 19.469], [-1.788, 7.675, 19.465], [-2.786, 4.78, 19.47], [-3.798, 1.881, 19.47], [-4.811, -1.017, 19.471], [-4.801, 7.095, 19.469], [-5.802, 4.2, 19.468], [-6.14, 5.936, 20.742], [-5.143, 0.72, 20.738], [-6.146, -2.177, 20.753], [-7.144, -5.068, 20.754], [-2.127, 9.414, 20.738], [-7.143, 3.043, 20.736], [-8.147, 0.144, 20.741], [-1.118, 4.199, 20.753], [-2.127, 1.302, 20.743], [-3.136, -1.598, 20.739], [-3.124, 6.516, 20.738], [-4.128, 3.619, 20.737]]}, "structure_relaxed_in_r2scan": {"lattice_angstrom": [[-2.007, 10.427, 0.0], [-8.027, -6.951, 0.0], [0.577, -3.395, 38.958]], "species": ["Ta", "Ta", "Ta", "Ta", "Ta", "Ta", "Ta", "Ta", "Ta", "Ta", "Ta", "Ta", "C", "C", "C", "C", "C", "C", "C", "C", "C", "C", "C", "C", "Ta", "Ta", "Ta", "Ta", "Ta", "Ta", "Ta", "Ta", "Ta", "Ta", "Ta", "Ta", "Ge", "Ge", "Ge", "Ge", "Ge", "Ge", "Ge", "Ge", "Ge", "Ge", "Ge", "Ge", "Ge", "Ge", "Ge", "Ge", "Ge", "Ge", "Ge", "Ge", "Ge", "Ge", "Ge", "Ge", "Ge", "Ge", "Ge", "Ge", "Ge", "Ge", "Ge", "Ge", "Ge", "Ge", "Ge", "Ge", "Ge", "Ge", "Ge", "Ge", "Ge", "Ge", "Ge", "Ge", "Ge", "Ge", "Ge", "Ge", "Ge", "Ge", "Ge", "Ge", "Ge", "Ge", "Ge", "Ge", "Ge", "Ge", "Ge", "Ge", "Ge", "Ge", "Ge", "Ge", "Ge", "Ge", "Ge", "Ge", "Ge", "Ge", "Ge", "Ge", "Ge", "Ge", "Ge", "Ge", "Ge", "Ge", "Ge", "Ge", "Ge", "Ge", "Ge", "Ge", "Ge", "Ge", "Ge", "Ge", "Ge", "Ge", "Ge", "Ge", "Ge", "Ge", "Ge", "Ge", "Ge", "Ge", "Ge", "Ge", "Ge", "Ge", "Ge", "Ge", "Ge", "Ge", "Ge", "Ge", "Ta", "Ta", "Ta", "Ta", "Ta", "Ta", "Ta", "Ta", "Ta", "Ta", "Ta", "Ta", "C", "C", "C", "C", "C", "C", "C", "C", "C", "C", "C", "C", "Ta", "Ta", "Ta", "Ta", "Ta", "Ta", "Ta", "Ta", "Ta", "Ta", "Ta", "Ta", "Ta", "Ta", "Ta", "Ta", "Ta", "Ta", "Ta", "Ta", "Ta", "Ta", "Ta", "Ta", "C", "C", "C", "C", "C", "C", "C", "C", "C", "C", "C", "C", "Ta", "Ta", "Ta", "Ta", "Ta", "Ta", "Ta", "Ta", "Ta", "Ta", "Ta", "Ta"], "cartesian_positions_angstrom": [[-6.012, 5.827, -15.797], [-2.998, -1.702, -15.784], [-4.007, 3.509, -15.782], [-7.015, -5.175, -15.783], [-1.996, 1.195, -15.79], [-6.02, -2.268, -15.762], [-2.986, 6.41, -15.758], [-7.021, 2.917, -15.757], [-0.995, 4.111, -15.758], [-5.022, 0.607, -15.757], [-1.981, 9.297, -15.755], [-8.018, 0.039, -15.711], [-4.337, -2.857, -14.544], [-4.338, 5.246, -14.541], [-7.353, 4.671, -14.54], [-3.335, 0.026, -14.531], [-7.356, -3.425, -14.519], [-5.35, 2.341, -14.513], [-0.316, 0.621, -14.528], [-2.342, 2.939, -14.531], [-3.321, 8.147, -14.516], [-1.329, 5.836, -14.458], [-6.351, -0.546, -14.461], [-8.347, 1.773, -14.454], [-5.684, 4.093, -13.291], [-5.674, -4.014, -13.293], [-4.675, 6.983, -13.297], [-1.654, -0.537, -13.279], [-4.659, -1.139, -13.232], [-2.69, 4.664, -13.224], [-3.668, 1.763, -13.28], [-0.672, 2.363, -13.288], [-8.68, 3.54, -13.221], [-7.688, -1.711, -13.167], [-6.666, 1.193, -13.16], [-1.673, 7.58, -13.161], [-1.985, 1.196, -11.12], [-6.013, 5.834, -11.114], [-2.054, 9.525, -11.111], [-5.926, -2.466, -11.106], [-1.142, 3.931, -11.115], [-4.776, 0.555, -11.112], [-3.209, 6.416, -11.11], [-4.092, 3.444, -11.086], [-6.894, 3.08, -11.106], [-2.911, -1.75, -11.091], [-8.031, 0.036, -11.084], [-7.042, -5.053, -11.09], [-6.002, -3.369, -8.683], [-4.076, 0.062, -8.693], [-3.925, 6.89, -8.682], [-1.93, 3.517, -8.694], [-10.047, 3.393, -8.684], [-2.005, 1.165, -7.872], [-6.115, 3.445, -8.682], [-8.024, 0.003, -8.597], [-3.952, -2.291, -7.831], [-4.021, 4.58, -7.828], [-8.068, 4.674, -7.827], [-8.002, -2.291, -7.75], [-1.991, 8.079, -7.748], [-6.047, 1.169, -7.751], [-8.027, -2.317, -5.325], [-2.007, 8.11, -5.325], [-6.02, 1.158, -5.325], [-8.027, 4.634, -5.325], [-2.007, 1.158, -5.325], [-4.013, 4.634, -5.325], [-4.013, -2.317, -5.325], [-6.02, -1.158, -4.506], [-8.027, 2.317, -4.506], [-4.013, 2.317, -4.506], [-6.02, 5.793, -4.506], [-8.027, -4.634, -4.506], [-2.007, 5.793, -4.506], [-2.007, -1.158, -4.506], [-6.02, -1.158, -2.048], [-8.027, 2.317, -2.048], [-4.013, 2.317, -2.048], [-6.02, 5.793, -2.048], [-8.027, -4.634, -2.048], [-2.007, 5.793, -2.048], [-2.007, -1.158, -2.048], [-4.013, 0.0, -1.229], [-6.02, 3.476, -1.229], [-2.007, 3.476, -1.229], [-4.013, 6.951, -1.229], [-6.02, -3.476, -1.229], [-8.027, 0.0, -1.229], [-2.007, 10.427, -1.229], [-4.013, 0.0, 1.229], [-6.02, 3.476, 1.229], [-2.007, 3.476, 1.229], [-4.013, 6.951, 1.229], [-6.02, -3.476, 1.229], [-8.027, 0.0, 1.229], [0.0, 0.0, 1.229], [-2.007, 1.158, 2.048], [-4.013, 4.634, 2.048], [-8.027, -2.317, 2.048], [-2.007, 8.11, 2.048], [-4.013, -2.317, 2.048], [-6.02, 1.158, 2.048], [-8.027, 4.634, 2.048], [-2.007, 1.158, 4.506], [-4.013, 4.634, 4.506], [-8.027, -2.317, 4.506], [-2.007, 8.11, 4.506], [-4.013, -2.317, 4.506], [-6.02, 1.158, 4.506], [-8.027, 4.634, 4.506], [-8.027, -4.634, 5.325], [-2.007, 5.793, 5.325], [-6.02, -1.158, 5.325], [-8.027, 2.317, 5.325], [-2.007, -1.158, 5.325], [-4.013, 2.317, 5.325], [-6.02, 5.793, 5.325], [-8.065, 2.309, 7.751], [-1.984, 5.796, 7.749], [-6.035, -1.123, 7.758], [-2.077, -1.174, 7.813], [-8.0, -4.659, 7.83], [-4.024, 2.37, 7.839], [-8.033, 0.016, 8.596], [-2.05, 10.336, 8.66], [-6.038, 5.803, 7.87], [-1.926, 3.526, 8.685], [-3.958, 6.905, 8.668], [-6.029, -3.39, 8.708], [-6.117, 3.462, 8.698], [-4.092, 0.051, 8.714], [-3.249, -1.548, 11.093], [-8.07, 0.075, 11.086], [-2.14, 9.585, 11.103], [-4.025, 3.644, 11.094], [-7.087, -5.184, 11.087], [-1.201, 3.99, 11.106], [-4.956, 0.713, 11.116], [-6.944, 3.159, 11.121], [-6.049, -2.397, 11.114], [-3.327, 6.547, 11.107], [-2.12, 1.27, 11.114], [-6.113, 5.925, 11.122], [-1.445, 5.909, 13.158], [-8.442, 1.869, 13.163], [-6.441, -0.466, 13.195], [-3.452, 8.252, 13.212], [-4.453, -2.778, 13.29], [-7.456, -3.378, 13.228], [-7.439, 4.753, 13.281], [-5.423, 2.452, 13.252], [-4.44, 5.348, 13.281], [-2.429, 3.012, 13.298], [-3.443, 0.125, 13.296], [-0.434, 0.696, 13.288], [-1.763, 7.656, 14.451], [-6.784, 1.275, 14.474], [-7.793, -1.613, 14.466], [-2.762, 4.769, 14.516], [-5.789, -3.937, 14.534], [-8.782, 3.586, 14.513], [-4.774, 7.085, 14.528], [-4.792, -1.037, 14.528], [-5.77, 4.176, 14.537], [-1.768, -0.46, 14.538], [-0.758, 2.436, 14.541], [-3.774, 1.863, 14.551], [-8.126, 0.123, 15.718], [-3.09, 6.506, 15.754], [-6.131, -2.188, 15.766], [-7.12, 3.003, 15.762], [-2.093, 9.378, 15.755], [-1.092, 4.192, 15.76], [-5.125, 0.702, 15.771], [-6.115, 5.916, 15.792], [-3.105, -1.615, 15.783], [-7.118, -5.096, 15.784], [-4.103, 3.605, 15.789], [-2.1, 1.28, 15.798], [-7.448, 4.753, 18.216], [-6.453, -0.457, 18.205], [-7.451, -3.355, 18.215], [-0.426, 0.698, 18.216], [-3.436, 8.232, 18.207], [-8.453, 1.857, 18.202], [-1.425, 5.917, 18.203], [-2.428, 3.021, 18.216], [-3.441, 0.121, 18.217], [-4.444, -2.774, 18.216], [-4.433, 5.339, 18.215], [-5.442, 2.44, 18.211], [-5.776, -3.936, 19.486], [-6.78, 1.281, 19.476], [-7.782, -1.618, 19.482], [-0.756, 2.437, 19.487], [-1.764, -0.46, 19.481], [-8.784, 3.597, 19.48], [-1.76, 7.654, 19.475], [-2.758, 4.757, 19.481], [-3.768, 1.858, 19.481], [-4.778, -1.04, 19.481], [-4.771, 7.073, 19.481], [-5.771, 4.177, 19.48], [-6.106, 5.913, 20.752], [-5.108, 0.696, 20.746], [-6.112, -2.2, 20.759], [-7.11, -5.091, 20.76], [-2.093, 9.392, 20.745], [-7.11, 3.02, 20.744], [-8.113, 0.121, 20.748], [-1.085, 4.174, 20.76], [-2.094, 1.278, 20.752], [-3.102, -1.621, 20.747], [-3.09, 6.492, 20.745], [-4.094, 3.596, 20.746]]}}, {"contact_face": "(0001)", "contact_strains_percent": [-2.5, -2.5], "area_angstrom2": 55.8, "formula": "C21Ge61Ta43", "electron_barrier_eV": 0.39, "hole_barrier_eV": 0.26, "interface_energy_J_per_m2": 1.17, "rough_electron_barriers_at_the_semiconductors_upper_and_lower_faces_from_the_field_in_its_middle_eV": [0.59, 0.2], "depth_of_the_deepest_atom_whose_bonding_differs_from_the_bulks_angstrom": 4.0, "k_mesh": [4, 4, 1], "largest_force_eV_per_angstrom": 0.048, "relaxation_settled": true, "thickest_mixed_layer_angstrom": 0.5, "contact_atoms": 64, "contact_atoms_over_3.6_angstrom_from_the_semiconductors": 49, "structure_from_the_learned_potential": {"lattice_angstrom": [[8.027, 0.0, 0.0], [-4.013, 6.951, 0.0], [-2.305, 2.007, 38.938]], "species": ["Ta", "Ta", "Ta", "Ta", "Ta", "Ta", "Ta", "C", "C", "C", "C", "C", "C", "C", "Ta", "Ta", "Ta", "Ta", "Ta", "Ta", "Ta", "Ge", "Ge", "Ge", "Ge", "Ge", "Ge", "Ta", "Ge", "Ge", "Ge", "Ge", "Ge", "Ge", "Ge", "Ge", "Ge", "Ge", "Ge", "Ge", "Ge", "Ge", "Ge", "Ge", "Ge", "Ge", "Ge", "Ge", "Ge", "Ge", "Ge", "Ge", "Ge", "Ge", "Ge", "Ge", "Ge", "Ge", "Ge", "Ge", "Ge", "Ge", "Ge", "Ge", "Ge", "Ge", "Ge", "Ge", "Ge", "Ge", "Ge", "Ge", "Ge", "Ge", "Ge", "Ge", "Ge", "Ge", "Ge", "Ge", "Ge", "Ge", "Ge", "Ta", "Ta", "Ta", "Ta", "Ta", "Ta", "Ta", "C", "C", "C", "C", "C", "C", "C", "Ta", "Ta", "Ta", "Ta", "Ta", "Ta", "Ta", "Ta", "Ta", "Ta", "Ta", "Ta", "Ta", "Ta", "C", "C", "C", "C", "C", "C", "C", "Ta", "Ta", "Ta", "Ta", "Ta", "Ta", "Ta"], "cartesian_positions_angstrom": [[6.03, 1.16, -15.673], [1.444, 5.136, -15.663], [0.866, 2.152, -15.664], [3.74, 3.143, -15.663], [3.152, 0.166, -15.649], [4.317, 6.115, -15.649], [-1.418, 4.15, -15.649], [2.017, 3.477, -14.39], [2.591, 6.438, -14.379], [4.296, 1.498, -14.379], [-0.835, 2.493, -14.38], [-0.287, 5.48, -14.364], [1.434, 0.479, -14.365], [4.904, 4.469, -14.364], [0.873, 6.81, -13.112], [-0.297, 0.819, -13.113], [5.477, 2.802, -13.113], [0.334, 3.857, -13.079], [2.532, 1.828, -13.081], [3.189, 4.746, -13.079], [-1.995, 5.795, -12.983], [4.173, 6.199, -11.002], [-1.421, 3.992, -11.0], [3.289, 0.244, -11.0], [3.81, 2.783, -10.939], [0.516, 2.269, -10.94], [1.716, 5.366, -10.936], [6.032, 1.156, -10.589], [2.017, 3.476, -9.012], [4.071, 6.837, -8.613], [-1.925, 3.583, -8.61], [3.896, 0.017, -8.611], [6.026, 1.165, -7.842], [3.959, 4.533, -7.773], [0.128, 4.638, -7.773], [1.951, 1.261, -7.773], [2.007, 1.158, -5.325], [0.0, 4.634, -5.325], [6.02, 1.158, -5.325], [4.013, 4.634, -5.325], [4.013, 2.317, -4.506], [2.007, 5.793, -4.506], [0.0, 2.317, -4.506], [-2.007, 5.793, -4.506], [4.013, 2.317, -2.048], [2.007, 5.793, -2.048], [0.0, 2.317, -2.048], [-2.007, 5.793, -2.048], [-2.007, 3.476, -1.229], [-4.013, 6.951, -1.229], [2.007, 3.476, -1.229], [0.0, 6.951, -1.229], [6.02, 3.476, 1.229], [4.013, 6.951, 1.229], [2.007, 3.476, 1.229], [0.0, 6.951, 1.229], [0.0, 4.634, 2.048], [2.007, 1.158, 2.048], [4.013, 4.634, 2.048], [6.02, 1.158, 2.048], [0.0, 4.634, 4.506], [2.007, 1.158, 4.506], [4.013, 4.634, 4.506], [6.02, 1.158, 4.506], [2.007, 5.793, 5.325], [4.013, 2.317, 5.325], [-2.007, 5.793, 5.325], [0.0, 2.317, 5.325], [-0.006, 2.397, 7.763], [2.075, 5.753, 7.763], [3.943, 2.273, 7.763], [-0.026, 0.122, 8.61], [5.922, 3.393, 8.61], [0.116, 6.908, 8.61], [-2.009, 5.792, 7.901], [2.002, 3.474, 8.81], [2.421, 1.792, 11.019], [0.347, 3.96, 11.023], [3.257, 4.679, 11.022], [-0.146, 0.666, 11.073], [5.522, 3.02, 11.073], [0.651, 6.748, 11.072], [-2.004, 5.797, 11.167], [6.02, 1.168, 13.127], [0.853, 2.174, 13.214], [3.722, 3.139, 13.214], [1.45, 5.142, 13.215], [3.146, 0.177, 13.273], [-1.425, 4.152, 13.274], [4.302, 6.124, 13.276], [2.008, 3.484, 14.5], [4.321, 1.498, 14.503], [-0.87, 2.472, 14.504], [2.57, 6.48, 14.504], [1.429, 0.513, 14.526], [4.87, 4.469, 14.526], [-0.278, 5.47, 14.526], [5.448, 2.812, 15.792], [0.867, 6.797, 15.792], [-0.294, 0.837, 15.792], [2.582, 1.831, 15.797], [0.29, 3.81, 15.797], [3.149, 4.805, 15.797], [-2.006, 5.8, 15.819], [6.018, 1.173, 18.257], [3.152, 0.182, 18.255], [4.297, 6.137, 18.254], [3.725, 3.158, 18.255], [0.858, 2.167, 18.253], [1.432, 5.146, 18.254], [-1.433, 4.151, 18.255], [-0.861, 2.495, 19.54], [4.298, 1.504, 19.543], [1.431, 0.511, 19.538], [4.872, 4.482, 19.54], [2.005, 3.49, 19.54], [2.578, 6.469, 19.541], [-0.288, 5.475, 19.54], [-0.288, 0.84, 20.825], [0.859, 6.797, 20.827], [-2.008, 5.807, 20.825], [5.446, 2.826, 20.827], [2.577, 1.834, 20.826], [3.152, 4.813, 20.826], [0.284, 3.819, 20.826]]}, "structure_relaxed_in_r2scan": {"lattice_angstrom": [[8.027, 0.0, 0.0], [-4.013, 6.951, 0.0], [-2.365, 1.975, 38.981]], "species": ["Ta", "Ta", "Ta", "Ta", "Ta", "Ta", "Ta", "C", "C", "C", "C", "C", "C", "C", "Ta", "Ta", "Ta", "Ta", "Ta", "Ta", "Ta", "Ge", "Ge", "Ge", "Ge", "Ge", "Ge", "Ta", "Ge", "Ge", "Ge", "Ge", "Ge", "Ge", "Ge", "Ge", "Ge", "Ge", "Ge", "Ge", "Ge", "Ge", "Ge", "Ge", "Ge", "Ge", "Ge", "Ge", "Ge", "Ge", "Ge", "Ge", "Ge", "Ge", "Ge", "Ge", "Ge", "Ge", "Ge", "Ge", "Ge", "Ge", "Ge", "Ge", "Ge", "Ge", "Ge", "Ge", "Ge", "Ge", "Ge", "Ge", "Ge", "Ge", "Ge", "Ge", "Ge", "Ge", "Ge", "Ge", "Ge", "Ge", "Ge", "Ta", "Ta", "Ta", "Ta", "Ta", "Ta", "Ta", "C", "C", "C", "C", "C", "C", "C", "Ta", "Ta", "Ta", "Ta", "Ta", "Ta", "Ta", "Ta", "Ta", "Ta", "Ta", "Ta", "Ta", "Ta", "C", "C", "C", "C", "C", "C", "C", "Ta", "Ta", "Ta", "Ta", "Ta", "Ta", "Ta"], "cartesian_positions_angstrom": [[6.063, 1.17, -15.719], [1.475, 5.143, -15.693], [0.906, 2.162, -15.705], [3.771, 3.161, -15.708], [3.19, 0.176, -15.692], [4.347, 6.125, -15.696], [-1.379, 4.162, -15.696], [2.058, 3.481, -14.438], [2.635, 6.45, -14.448], [4.331, 1.499, -14.453], [-0.801, 2.508, -14.444], [-0.251, 5.487, -14.42], [1.474, 0.496, -14.43], [4.932, 4.475, -14.429], [0.928, 6.818, -13.193], [-0.259, 0.826, -13.204], [5.523, 2.803, -13.205], [0.366, 3.856, -13.132], [2.604, 1.828, -13.16], [3.219, 4.776, -13.132], [-1.957, 5.801, -13.06], [4.15, 6.266, -11.039], [-1.451, 3.955, -11.05], [3.389, 0.232, -11.053], [3.837, 2.83, -11.004], [0.527, 2.248, -10.978], [1.697, 5.362, -10.966], [6.034, 1.168, -10.591], [1.992, 3.476, -8.919], [4.106, 6.882, -8.617], [-2.0, 3.577, -8.617], [3.919, -0.034, -8.611], [6.023, 1.153, -7.847], [3.912, 4.585, -7.772], [0.077, 4.59, -7.77], [2.0, 1.264, -7.773], [2.007, 1.158, -5.325], [0.0, 4.634, -5.325], [6.02, 1.158, -5.325], [4.013, 4.634, -5.325], [4.013, 2.317, -4.506], [2.007, 5.793, -4.506], [0.0, 2.317, -4.506], [-2.007, 5.793, -4.506], [4.013, 2.317, -2.048], [2.007, 5.793, -2.048], [0.0, 2.317, -2.048], [-2.007, 5.793, -2.048], [-2.007, 3.476, -1.229], [-4.013, 6.951, -1.229], [2.007, 3.476, -1.229], [0.0, 6.951, -1.229], [6.02, 3.476, 1.229], [4.013, 6.951, 1.229], [2.007, 3.476, 1.229], [0.0, 6.951, 1.229], [0.0, 4.634, 2.048], [2.007, 1.158, 2.048], [4.013, 4.634, 2.048], [6.02, 1.158, 2.048], [0.0, 4.634, 4.506], [2.007, 1.158, 4.506], [4.013, 4.634, 4.506], [6.02, 1.158, 4.506], [2.007, 5.793, 5.325], [4.013, 2.317, 5.325], [-2.007, 5.793, 5.325], [0.0, 2.317, 5.325], [0.02, 2.38, 7.768], [2.049, 5.757, 7.772], [3.961, 2.3, 7.766], [-0.038, 0.106, 8.636], [5.953, 3.404, 8.629], [0.094, 6.934, 8.624], [-2.018, 5.801, 7.928], [2.009, 3.484, 8.788], [2.475, 1.826, 11.074], [0.317, 3.912, 11.07], [3.215, 4.761, 11.068], [-0.212, 0.659, 11.108], [5.55, 2.978, 11.108], [0.66, 6.835, 11.11], [-2.022, 5.791, 11.139], [6.001, 1.172, 13.196], [0.827, 2.163, 13.237], [3.703, 3.154, 13.238], [1.403, 5.153, 13.249], [3.124, 0.177, 13.307], [-1.464, 4.151, 13.309], [4.273, 6.142, 13.317], [1.984, 3.488, 14.524], [4.287, 1.502, 14.537], [-0.884, 2.487, 14.54], [2.548, 6.474, 14.544], [1.407, 0.512, 14.565], [4.849, 4.475, 14.562], [-0.302, 5.477, 14.564], [5.426, 2.815, 15.808], [0.85, 6.798, 15.81], [-0.307, 0.843, 15.811], [2.561, 1.835, 15.808], [0.274, 3.812, 15.813], [3.133, 4.805, 15.809], [-2.022, 5.801, 15.835], [5.992, 1.164, 18.265], [3.128, 0.172, 18.266], [4.27, 6.129, 18.267], [3.7, 3.151, 18.265], [0.834, 2.154, 18.264], [1.404, 5.139, 18.265], [-1.46, 4.139, 18.268], [-0.884, 2.485, 19.542], [4.276, 1.496, 19.545], [1.408, 0.5, 19.545], [4.85, 4.472, 19.546], [1.983, 3.48, 19.54], [2.553, 6.461, 19.545], [-0.311, 5.464, 19.544], [-0.307, 0.833, 20.823], [0.838, 6.79, 20.824], [-2.025, 5.798, 20.82], [5.428, 2.814, 20.825], [2.556, 1.826, 20.822], [3.132, 4.806, 20.824], [0.268, 3.81, 20.817]]}}, {"contact_face": "(0001)", "contact_strains_percent": [-2.5, -2.5], "area_angstrom2": 55.8, "formula": "C21Ge62Ta42", "electron_barrier_eV": 0.56, "hole_barrier_eV": 0.09, "interface_energy_J_per_m2": 1.17, "k_mesh": [4, 4, 1], "largest_force_eV_per_angstrom": 0.117, "relaxation_settled": true, "thickest_mixed_layer_angstrom": 0.0, "contact_atoms": 63, "contact_atoms_over_3.6_angstrom_from_the_semiconductors": 49, "structure_from_the_learned_potential": {"lattice_angstrom": [[8.027, 0.0, 0.0], [-4.013, 6.951, 0.0], [4.618, -1.657, 39.027]], "species": ["Ta", "Ta", "Ta", "Ta", "Ta", "Ta", "Ta", "C", "C", "C", "C", "C", "C", "C", "Ta", "Ta", "Ta", "Ta", "Ta", "Ta", "Ta", "Ge", "Ge", "Ge", "Ge", "Ge", "Ge", "Ge", "Ge", "Ge", "Ge", "Ge", "Ge", "Ge", "Ge", "Ge", "Ge", "Ge", "Ge", "Ge", "Ge", "Ge", "Ge", "Ge", "Ge", "Ge", "Ge", "Ge", "Ge", "Ge", "Ge", "Ge", "Ge", "Ge", "Ge", "Ge", "Ge", "Ge", "Ge", "Ge", "Ge", "Ge", "Ge", "Ge", "Ge", "Ge", "Ge", "Ge", "Ge", "Ge", "Ge", "Ge", "Ge", "Ge", "Ge", "Ge", "Ge", "Ge", "Ge", "Ge", "Ge", "Ge", "Ge", "Ta", "Ta", "Ta", "Ta", "Ta", "Ta", "Ta", "C", "C", "C", "C", "C", "C", "C", "Ta", "Ta", "Ta", "Ta", "Ta", "Ta", "Ta", "Ta", "Ta", "Ta", "Ta", "Ta", "Ta", "Ta", "C", "C", "C", "C", "C", "C", "C", "Ta", "Ta", "Ta", "Ta", "Ta", "Ta", "Ta"], "cartesian_positions_angstrom": [[-0.598, 1.672, -15.789], [2.844, 5.643, -15.788], [-2.316, 6.638, -15.788], [-0.023, 4.651, -15.79], [4.556, 0.69, -15.766], [2.283, 2.666, -15.767], [5.132, 3.648, -15.766], [6.281, 0.359, -14.499], [1.135, 1.34, -14.499], [4.559, 5.306, -14.497], [-0.606, 6.316, -14.495], [-1.171, 3.316, -14.495], [1.711, 4.326, -14.496], [3.992, 2.334, -14.453], [-0.024, 0.018, -13.242], [1.115, 5.978, -13.246], [0.557, 3.002, -13.247], [-1.739, 4.975, -13.244], [5.72, 1.995, -13.162], [2.83, 1.01, -13.16], [3.421, 4.004, -13.164], [-0.007, 4.647, -11.101], [4.51, 0.523, -11.065], [2.172, 2.795, -11.064], [5.305, 3.689, -11.059], [-2.405, 6.551, -11.04], [2.817, 5.762, -11.038], [-0.468, 1.637, -11.036], [4.033, 6.942, -8.847], [0.0, 4.636, -7.921], [4.092, 0.086, -8.612], [5.917, 3.493, -8.614], [2.043, 3.374, -8.61], [6.092, 1.178, -7.764], [2.006, 1.097, -7.758], [3.968, 4.67, -7.76], [2.007, 1.158, -5.325], [0.0, 4.634, -5.325], [6.02, 1.158, -5.325], [4.013, 4.634, -5.325], [4.013, 2.317, -4.506], [2.007, 5.793, -4.506], [0.0, 2.317, -4.506], [-2.007, 5.793, -4.506], [4.013, 2.317, -2.048], [2.007, 5.793, -2.048], [0.0, 2.317, -2.048], [-2.007, 5.793, -2.048], [-2.007, 3.476, -1.229], [-4.013, 6.951, -1.229], [2.007, 3.476, -1.229], [0.0, 6.951, -1.229], [6.02, 3.476, 1.229], [4.013, 6.951, 1.229], [2.007, 3.476, 1.229], [0.0, 6.951, 1.229], [0.0, 4.634, 2.048], [2.007, 1.158, 2.048], [4.013, 4.634, 2.048], [6.02, 1.158, 2.048], [0.0, 4.634, 4.506], [2.007, 1.158, 4.506], [4.013, 4.634, 4.506], [6.02, 1.158, 4.506], [2.007, 5.793, 5.325], [4.013, 2.317, 5.325], [-2.007, 5.793, 5.325], [0.0, 2.317, 5.325], [-2.005, 5.85, 7.76], [1.946, 5.772, 7.76], [4.056, 2.279, 7.762], [3.94, 6.873, 8.61], [2.107, 3.46, 8.614], [5.981, 3.573, 8.615], [-0.002, 2.32, 7.919], [-0.009, 6.947, 8.843], [5.187, 1.226, 11.032], [0.462, 5.346, 11.032], [2.375, 0.425, 11.031], [-2.193, 4.202, 11.052], [2.717, 3.303, 11.053], [3.498, 6.45, 11.052], [0.001, 2.325, 11.09], [2.28, 4.994, 13.156], [-2.857, 5.979, 13.157], [4.58, 2.983, 13.157], [6.884, 1.01, 13.234], [1.713, 2.011, 13.233], [-0.58, 3.981, 13.233], [4.008, 0.017, 13.233], [4.01, 4.651, 14.444], [1.146, 3.671, 14.483], [0.579, 0.671, 14.483], [6.291, 2.661, 14.484], [1.72, 6.629, 14.486], [-1.16, 5.644, 14.486], [3.441, 1.68, 14.487], [3.441, 6.295, 15.754], [-2.31, 4.317, 15.753], [2.867, 3.335, 15.754], [-0.005, 2.332, 15.776], [0.57, 5.311, 15.774], [2.287, 0.345, 15.774], [5.154, 1.341, 15.774], [2.296, 4.98, 18.222], [-2.865, 5.971, 18.222], [6.883, 1.006, 18.221], [4.588, 2.994, 18.224], [4.015, 0.015, 18.225], [1.723, 2.002, 18.221], [-0.574, 3.986, 18.222], [4.015, 4.649, 19.509], [-1.146, 5.643, 19.507], [0.576, 0.677, 19.506], [6.309, 2.663, 19.508], [1.724, 6.634, 19.507], [3.443, 1.67, 19.509], [1.149, 3.656, 19.505], [2.867, 3.323, 20.794], [-2.293, 4.319, 20.794], [3.442, 6.305, 20.793], [5.164, 1.338, 20.793], [0.574, 5.31, 20.789], [2.293, 0.345, 20.793], [0.002, 2.33, 20.792]]}, "structure_relaxed_in_r2scan": {"lattice_angstrom": [[8.027, 0.0, 0.0], [-4.013, 6.951, 0.0], [4.61, -1.635, 39.042]], "species": ["Ta", "Ta", "Ta", "Ta", "Ta", "Ta", "Ta", "C", "C", "C", "C", "C", "C", "C", "Ta", "Ta", "Ta", "Ta", "Ta", "Ta", "Ta", "Ge", "Ge", "Ge", "Ge", "Ge", "Ge", "Ge", "Ge", "Ge", "Ge", "Ge", "Ge", "Ge", "Ge", "Ge", "Ge", "Ge", "Ge", "Ge", "Ge", "Ge", "Ge", "Ge", "Ge", "Ge", "Ge", "Ge", "Ge", "Ge", "Ge", "Ge", "Ge", "Ge", "Ge", "Ge", "Ge", "Ge", "Ge", "Ge", "Ge", "Ge", "Ge", "Ge", "Ge", "Ge", "Ge", "Ge", "Ge", "Ge", "Ge", "Ge", "Ge", "Ge", "Ge", "Ge", "Ge", "Ge", "Ge", "Ge", "Ge", "Ge", "Ge", "Ta", "Ta", "Ta", "Ta", "Ta", "Ta", "Ta", "C", "C", "C", "C", "C", "C", "C", "Ta", "Ta", "Ta", "Ta", "Ta", "Ta", "Ta", "Ta", "Ta", "Ta", "Ta", "Ta", "Ta", "Ta", "C", "C", "C", "C", "C", "C", "C", "Ta", "Ta", "Ta", "Ta", "Ta", "Ta", "Ta"], "cartesian_positions_angstrom": [[-0.592, 1.663, -15.805], [2.852, 5.63, -15.803], [-2.307, 6.63, -15.806], [-0.013, 4.639, -15.808], [4.567, 0.671, -15.797], [2.286, 2.654, -15.795], [5.144, 3.639, -15.798], [6.283, 0.343, -14.547], [1.132, 1.336, -14.547], [4.567, 5.299, -14.55], [-0.603, 6.305, -14.537], [-1.167, 3.312, -14.533], [1.708, 4.315, -14.538], [3.995, 2.326, -14.505], [-0.021, 0.011, -13.296], [1.111, 5.983, -13.275], [0.567, 2.995, -13.274], [-1.75, 4.967, -13.281], [5.717, 1.98, -13.216], [2.831, 1.007, -13.22], [3.422, 3.998, -13.224], [-0.016, 4.652, -11.101], [4.471, 0.555, -11.092], [2.252, 2.806, -11.094], [5.336, 3.607, -11.096], [-2.417, 6.545, -11.088], [2.839, 5.752, -11.087], [-0.458, 1.616, -11.085], [4.023, 6.958, -8.748], [0.012, 4.646, -7.898], [4.085, 0.08, -8.62], [5.941, 3.51, -8.624], [2.035, 3.397, -8.635], [6.077, 1.193, -7.758], [2.003, 1.119, -7.762], [3.974, 4.671, -7.766], [2.007, 1.158, -5.325], [0.0, 4.634, -5.325], [6.02, 1.158, -5.325], [4.013, 4.634, -5.325], [4.013, 2.317, -4.506], [2.007, 5.793, -4.506], [0.0, 2.317, -4.506], [-2.007, 5.793, -4.506], [4.013, 2.317, -2.048], [2.007, 5.793, -2.048], [0.0, 2.317, -2.048], [-2.007, 5.793, -2.048], [-2.007, 3.476, -1.229], [-4.013, 6.951, -1.229], [2.007, 3.476, -1.229], [0.0, 6.951, -1.229], [6.02, 3.476, 1.229], [4.013, 6.951, 1.229], [2.007, 3.476, 1.229], [0.0, 6.951, 1.229], [0.0, 4.634, 2.048], [2.007, 1.158, 2.048], [4.013, 4.634, 2.048], [6.02, 1.158, 2.048], [0.0, 4.634, 4.506], [2.007, 1.158, 4.506], [4.013, 4.634, 4.506], [6.02, 1.158, 4.506], [2.007, 5.793, 5.325], [4.013, 2.317, 5.325], [-2.007, 5.793, 5.325], [0.0, 2.317, 5.325], [-2.003, 5.831, 7.762], [1.958, 5.757, 7.752], [4.049, 2.272, 7.765], [3.943, 6.878, 8.615], [2.086, 3.443, 8.619], [5.983, 3.554, 8.632], [-0.015, 2.313, 7.893], [0.0, 6.931, 8.742], [5.165, 1.231, 11.077], [0.436, 5.372, 11.075], [2.389, 0.437, 11.079], [-2.271, 4.161, 11.087], [2.674, 3.361, 11.091], [3.541, 6.422, 11.086], [-0.001, 2.326, 11.098], [2.285, 4.998, 13.208], [-2.854, 5.97, 13.214], [4.582, 2.981, 13.218], [6.892, 0.996, 13.267], [1.727, 2.012, 13.276], [-0.591, 3.985, 13.266], [4.01, 0.017, 13.287], [4.007, 4.653, 14.498], [1.143, 3.667, 14.527], [0.579, 0.673, 14.53], [6.296, 2.663, 14.53], [1.721, 6.635, 14.538], [-1.155, 5.643, 14.54], [3.437, 1.679, 14.544], [3.436, 6.307, 15.789], [-2.31, 4.324, 15.786], [2.86, 3.339, 15.79], [-0.011, 2.34, 15.8], [0.568, 5.315, 15.796], [2.283, 0.348, 15.799], [5.151, 1.347, 15.795], [2.3, 4.985, 18.239], [-2.862, 5.977, 18.238], [6.886, 1.011, 18.237], [4.592, 2.999, 18.239], [4.019, 0.02, 18.238], [1.727, 2.006, 18.238], [-0.57, 3.993, 18.238], [4.013, 4.655, 19.516], [-1.148, 5.65, 19.518], [0.574, 0.684, 19.517], [6.307, 2.67, 19.516], [1.722, 6.641, 19.515], [3.442, 1.677, 19.517], [1.146, 3.662, 19.516], [2.861, 3.334, 20.795], [-2.298, 4.329, 20.796], [3.436, 6.314, 20.795], [5.157, 1.346, 20.795], [0.569, 5.32, 20.795], [2.287, 0.355, 20.794], [-0.005, 2.341, 20.793]]}}], "notes_on_the_results": {"notes": ["at electron barriers under 0.28 eV the Fermi level is inside r²SCAN's own conduction band, whose electrons may hold the barrier up", "the search could add or remove atoms at the chemical potentials given, as if from a reservoir, and the interface energy includes what that gained; had the two crystals been their only source, with pure elements left over, the same cells would give 1.18 J/m², or less if those elements reacted in turn"]}, "run_times": ["structure search with the learned potential PET-MAD, 3 runs (125 to 216 atoms): 795 to 909 s each on 16 vCPUs (AMD EPYC, Intel Xeon).", "r²SCAN relaxation in our DFT code (216 atoms): 330 s on 60 vCPUs (AMD EPYC).", "r²SCAN single point in our DFT code (216 atoms): 860 s on 60 vCPUs (AMD EPYC).", "r²SCAN relaxation in our DFT code, 2 runs (125 atoms): 153 to 242 s each on 16 vCPUs (AMD EPYC).", "r²SCAN single point in our DFT code, 2 runs (125 atoms): 170 to 241 s each on 16 vCPUs (AMD EPYC, Intel Xeon)."]}